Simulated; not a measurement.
{"formula": "CaScAg2", "space_group": "P4/mmm", "property": "optical response and colour of a metal", "method": {"name": "r²SCAN", "program": "dft", "known_error": "In our tests on 21 metals, its reflectance near 633 nm missed the measured one by 4 percentage points in the median, but by 19 to 28 in copper, TiN and AuAl₂, and in an earlier test by 38 in VN."}, "notes": ["The spectrum is that of independent particles, without local fields or spin–orbit coupling. The free electrons' damping isn't calculated, but taken as 0.1 eV. The transitions between bands are smeared by 0.1 eV, and their lifetimes, which would smooth peaks and dips, are left out.", "A reflectance is a flat surface's at normal incidence, and the colour is that of its mirror reflection in daylight. They and ε are means over polarisations. The film is free-standing and has that mean ε, and the sunlight is AM1.5G. The sphere is far smaller than the wavelength, and a value for a range is a mean over photon energy.", "r²SCAN puts the filled d bands of Ag too high, so any transitions from them begin too low, in a true metal by some tenths of an eV.", "The lowest plasmon is taken as the first energy at which ε₁ rises through zero with an ε₂ under 2, or under 5 if that zero is sharp. The strongest peak of energy loss can lie far higher. Over 8 eV ε₁ often grazes zero, so the plasmon can be many eV wide, and another zero could have counted. Its energy hasn't been tested against measurement."], "values": {"unscreened_plasma_energy_of_free_electrons_eV": 5.01, "least_unscreened_plasma_energy_over_polarisations_eV": 4.51, "polarisation_of_plasmon_and_onset": "across c", "lowest_plasmon_eV": 10.74, "interband_onset_eV": null, "reflectance_percent": {"450 nm": 44, "550 nm": 53, "633 nm": 56, "650 nm": 56}, "permittivity_at_633_nm": {"ε1": -5.1, "ε2": 9.6}, "interband_ε2": {"0.5 eV": 68, "0.75 eV": 31, "1 eV": 10, "1.25 eV": 9.8, "1.5 eV": 8.7, "2 eV": 9.0, "3 eV": 5.2, "5 eV": 4.6}, "plasmonic_quality_−ε1/ε2_at_633_nm": 0.54, "colour_CIELAB": {"L*": 77, "a*": -1, "b*": 9, "C*": 9}, "sunlight_absorbed_by_an_opaque_piece_percent": 37, "daylight_through_a_10_nm_film_percent": 45, "width_of_hyperbolic_range_eV": 0.0, "absorption_of_a_small_sphere_in_water_um2_per_um3": {"400 to 700 nm": 36, "700 to 1350 nm": 8.6}, "mean_interband_ε2_from_800_to_2500_nm": 22}, "structure": {"cell": {"a": 3.515, "c": 7.233}, "sites": [["Ca", "1a", 0, 0, 0], ["Sc", "1b", 0, 0, 0.5], ["Ag", "2h", 0.5, 0.5, 0.2881]], "relaxed_in": "r²SCAN", "starting_structure": "a guess, made by putting other elements into a known structure and scaling its cell"}, "ground_state": {"method": "r²SCAN", "program": "dft", "energy_above_hull_meV_per_atom": 21, "magnetic_order": "none"}, "notes_on_the_results": {"notes": ["The free electrons' plasma energy is 5.01 eV (5.2 across c and 4.5 along c). The plasmon is given for light polarised across c, where the crystal conducts best. That polarisation's ε₁ first rises through zero at 3.63 eV, but with an ε₂ of 3.6 that is too damped to count as a plasmon. With such a loss a zero counts only if its width is under a fifth of its energy, and this one's width is 1.43 eV. The lowest zero that is sharp, or has little loss, is the plasmon at 10.74 eV.", "Up to 8 eV, the mean ε₂ of the transitions between bands has a local peak of 6.0 at 6.1 eV. For light polarised across c, the ε₂ of the transitions between bands is already over 1 at 0.3 eV, the lowest energy that is looked at, so no onset is given. A clear window, in which it stays under 1 just above the plasmon, is looked for only where the plasmon lies under 5 eV.", "At 633 nm, depending on the polarisation, it reflects 54% across c and 58% along c, a contrast of 3 points by the unrounded values.", "Between 0.5 and 5 eV, a small sphere of it in water absorbs with its most prominent peak at 3.47 eV, where its cross-section for each volume is 54 μm² per μm³ and ε is −0.66 + 4.0i for the polarisation that absorbs most. The sphere's plasmon needs ε₁ near −3.5 and a small ε₂.", "From 2.95 eV to 3.58 eV, ε₁ is negative for one polarisation and positive for another, and that is the widest of several such stretches. But to count as hyperbolic it has to be larger in size than ε₂ in both, and no such range is 0.05 eV wide. Within that stretch it comes nearest at 3.40 eV, where ε is −0.83 + 4.2i across c and 0.68 + 6.1i along c."]}, "run_times": {"this_property": ["r²SCAN single point with independent-particle optics (4 atoms, 648 k-points, 324-point k-mesh for the optics, 68 bands, k·p interpolation between the k-points): 31 s on 4 vCPUs (AMD EPYC)."]}}